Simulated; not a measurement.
{"material": "CuPd(110) on CaMoO₄(112) (scheelite structure)", "family": "metal films on oxides and halides", "design": {"metal": "CuPd(110)", "substrate": "CaMoO4(112)"}, "interface": "CuPd(110) on CaMoO₄(112) (scheelite structure)", "metal_structure": "caesium chloride", "model": "A clean film on a clean face, at 0 K. It is strained to a common cell with at least six of its atoms to a layer, and never to a smaller one or a multiple of that, even where the two lattices match, so it usually meets the face at many different sites. The work of adhesion is the work to part them, or twice the metal's surface energy if that is less. The contact angle follows from it by the Young–Dupré equation.", "method": "r²SCAN+rVV10 with PAW at 450 eV, in the DFT code. The learned potential PET-MAD searched for the face's reconstruction and the film's placing, and DFT relaxed the lowest that it found, with the ceramic's lower half held and the film's outer layers rigid. There is no dipole correction. Each material's crystal and surface energy, and an insulator's band edges, were calculated once beforehand, and aren't among this design's timed runs.", "check_against_measurements": {"summary": "The work of adhesion was compared with published wetting, mostly read at second hand (Harding 1970, Ogino 1973, Li 1992, Gladkikh 2015, and others). Nearly all is of liquid drops, whose works were divided by 0.78, the median ratio of the liquids' measured tensions to the calculated surface energies. On 46 pairs, changes were 0.73 J/m² off, against 0.84 for predicting none, but changes of substrate alone were no better than predicting none, and Fe, Co and Ni on silica came out about 1 J/m² too low. So the least change is supported only for a change of metal. A single contact angle, fitted to all pairs, does better, at 0.60. Pairs that reacted in the laboratory were left out, though some are allowed here, such as Ti on MgO. The angle was not scored, and the height and the barrier are unchecked. Three pairs that were found later, on Y₂O₃ and BaTiO₃, were missed by 0.4 to 0.6 J/m², and leave those figures nearly as they are. Only 16 of the listed crystals were compared, so the rest are unchecked, as are films of Sb, Bi and compounds.", "properties": {"work of adhesion": {"bar": "missed, with an error in a change of 0.73 J/m² where at most 0.45 was allowed, and 73% of signs right where 80% were needed", "least_change_taken_as_resolved": "0.8 J/m²"}}, "failed": {"a work of adhesion's change between two substrates": "an error in a change of 0.68 J/m², against a bar of 0.45 and 0.60 for predicting no change"}}, "warnings": ["There is no Hubbard U, and no spin unless the metal is a magnet, so electrons that pass to the oxide's cations are poorly described.", "The film is perfectly ordered, and none of its elements is let gather at a face. Its contact angle is only formal."], "work_of_adhesion_J_per_m2": 0.79, "work_to_part_J_per_m2": 0.79, "work_to_part_before_sides_relax_J_per_m2": 0.94, "work_to_part_by_PET_MAD_J_per_m2": 0.5, "given_back_as_sides_relax_J_per_m2": {"film": 0.04, "ceramic": 0.11}, "contact_angle_degrees": 127, "metal_surface_energy_J_per_m2": 1.95, "ceramic_surface_energy_mean_of_both_faces_J_per_m2": 0.8, "first_layer_above_highest_ceramic_atom_angstrom": 1.59, "first_layer_to_nearest_ceramic_atom": {"Cu–O": {"least_angstrom": 1.96, "mean_angstrom": 2.71, "film_atoms": 8, "film_atoms_near_the_least": 3, "near_means_within_angstrom": 0.35}, "Cu–Ca": {"least_angstrom": 3.24, "mean_angstrom": 3.75, "film_atoms": 8, "film_atoms_near_the_least": 4, "near_means_within_angstrom": 0.35}, "Cu–Mo": {"least_angstrom": 3.4, "mean_angstrom": 3.87, "film_atoms": 8, "film_atoms_near_the_least": 5, "near_means_within_angstrom": 0.35}, "Pd–O": {"least_angstrom": 2.18, "mean_angstrom": 2.8, "film_atoms": 8, "film_atoms_near_the_least": 3, "near_means_within_angstrom": 0.35}, "Pd–Ca": {"least_angstrom": 3.22, "mean_angstrom": 3.77, "film_atoms": 8, "film_atoms_near_the_least": 3, "near_means_within_angstrom": 0.35}, "Pd–Mo": {"least_angstrom": 3.42, "mean_angstrom": 3.93, "film_atoms": 8, "film_atoms_near_the_least": 4, "near_means_within_angstrom": 0.35}}, "in_the_top_angstrom_of_a_cell_of_the_bare_face": "2 O", "area_angstrom2": 99.2, "film_principal_strains": [0.0493, -0.0498], "angle_as_laid_between_film_shortest_in_plane_bond_and_face_shortest_repeat_degrees": 20.0, "k_mesh": [3, 3, 1], "electron_barrier_with_HSE06_edges_eV": 1.08, "ceramic_HSE06_gap_on_its_mesh_eV": 4.86, "barrier_range_over_the_middle_atoms_eV": 0.56, "barrier_definition": "The bulk's HSE06 conduction edge, lined up on the electrostatic potential at the slab's middle atoms, less the slab's r²SCAN+rVV10 Fermi level. The range is the span of those atoms' line-ups. That span is between single sites of a thin, relaxed slab, and isn't the mean's error. In 173 test designs the innermost atoms alone moved the mean by at most about 0.25 eV.", "bulk_HSE06_and_r2SCAN_edges_seconds_on_16_CPUs": 61, "crystals": ["CaMoO₄ is indexed in I41/a, with a = 5.202 Å, c = 11.306 Å, as DFT relaxed it. It started from the Crystallography Open Database's entry 1570754, which PET-MAD relaxed first.", "CuPd is indexed in Pm-3m, with a = 2.966 Å, as DFT relaxed it. It started from the Crystallography Open Database's entry 9008813, which PET-MAD relaxed first."], "structure_relaxed_by_PET_MAD": {"cell_angstrom": [[-7.357, 6.744, 0.0], [-7.357, -6.744, 0.0], [0.0, 0.0, 28.452]], "elements": ["O", "O", "O", "O", "O", "O", "O", "O", "Ca", "Ca", "Ca", "Ca", "Mo", "Mo", "Mo", "Mo", "O", "O", "O", "O", "O", "O", "O", "O", "O", "O", "O", "O", "O", "O", "O", "O", "Ca", "Ca", "Ca", "Ca", "Mo", "Mo", "Mo", "Mo", "O", "O", "O", "O", "O", "O", "O", "O", "O", "O", "O", "O", "O", "O", "O", "O", "Ca", "Ca", "Ca", "Ca", "Mo", "Mo", "Mo", "Mo", "O", "O", "O", "O", "O", "O", "O", "O", "Pd", "Pd", "Pd", "Pd", "Pd", "Pd", "Pd", "Pd", "Cu", "Cu", "Cu", "Cu", "Cu", "Cu", "Cu", "Cu", "Pd", "Pd", "Pd", "Pd", "Pd", "Pd", "Pd", "Pd", "Cu", "Cu", "Cu", "Cu", "Cu", "Cu", "Cu", "Cu", "Pd", "Pd", "Pd", "Pd", "Pd", "Pd", "Pd", "Pd", "Cu", "Cu", "Cu", "Cu", "Cu", "Cu", "Cu", "Cu", "Pd", "Pd", "Pd", "Pd", "Pd", "Pd", "Pd", "Pd", "Cu", "Cu", "Cu", "Cu", "Cu", "Cu", "Cu", "Cu"], "positions_angstrom": [[-9.052, -0.825, 5.5], [-1.695, -0.825, 5.5], [-8.756, -4.53, 6.372], [-8.756, 2.214, 6.372], [-6.949, 4.402, 6.59], [-6.949, -2.342, 6.59], [-5.829, 1.802, 6.787], [-5.829, -4.943, 6.787], [-13.003, -0.516, 7.315], [-5.646, -0.516, 7.315], [-3.587, 2.626, 7.288], [-10.944, 2.626, 7.288], [-9.242, -0.638, 7.173], [-1.885, -0.638, 7.173], [-7.3, -3.962, 7.171], [-7.3, 2.782, 7.171], [-3.403, 0.334, 7.366], [-10.76, 0.334, 7.366], [-9.671, -2.236, 7.869], [-9.671, 4.508, 7.869], [-7.758, 0.045, 7.966], [-0.401, 0.045, 7.966], [-5.136, 4.104, 8.541], [-5.136, -2.64, 8.541], [-7.632, -3.972, 8.938], [-7.632, 2.772, 8.938], [-5.15, 0.11, 9.483], [-12.507, 0.11, 9.483], [-3.348, 2.328, 9.581], [-10.704, 2.328, 9.581], [-9.581, -0.264, 10.025], [-2.224, -0.264, 10.025], [-9.196, -2.646, 10.274], [-9.196, 4.098, 10.274], [-7.357, -6.019, 10.274], [-7.357, 0.726, 10.274], [-5.518, 4.098, 10.274], [-5.518, -2.646, 10.274], [-3.678, 0.726, 10.274], [-11.035, 0.726, 10.274], [-6.959, 5.099, 10.627], [-6.957, -1.647, 10.626], [-5.84, 2.507, 11.002], [-5.842, -4.234, 11.012], [-11.409, -2.047, 11.086], [-4.064, -2.04, 11.1], [-8.856, -4.659, 11.689], [-8.876, 2.071, 11.656], [-4.027, 0.723, 12.023], [-11.394, 0.713, 12.021], [-8.817, -1.97, 12.575], [-8.817, 4.766, 12.577], [-6.893, 0.329, 12.683], [-14.255, 0.318, 12.698], [-5.796, 4.468, 13.184], [-5.829, -2.264, 13.25], [-5.546, 2.164, 13.348], [-5.548, -4.592, 13.351], [-10.942, -1.365, 13.312], [-3.594, -1.367, 13.333], [-9.23, -4.676, 13.428], [-9.234, 2.081, 13.4], [-7.324, -1.283, 13.292], [-7.302, 5.429, 13.272], [-3.344, 3.044, 13.752], [-10.711, 3.054, 13.708], [-2.218, 0.446, 13.999], [-9.598, 0.469, 14.0], [-7.78, -4.115, 14.337], [-7.768, 2.647, 14.257], [-7.651, -1.093, 15.007], [-7.55, 5.552, 15.006], [-14.938, -4.339, 16.5], [-18.656, -1.022, 16.636], [-19.553, 3.21, 16.578], [-15.924, -0.153, 16.674], [-16.865, 3.992, 16.663], [-13.055, 0.758, 16.57], [-21.318, -1.94, 16.741], [-17.7, -5.302, 16.6], [-20.407, 0.752, 16.612], [-16.875, -2.742, 16.633], [-17.797, 1.484, 16.593], [-13.924, -1.737, 16.624], [-14.964, 2.377, 16.387], [-11.31, -1.01, 16.618], [-19.437, -3.522, 16.558], [-23.195, -0.19, 16.582], [-21.748, 0.007, 18.74], [-18.08, -3.407, 18.758], [-19.004, 0.856, 18.766], [-15.321, -2.505, 18.711], [-16.231, 1.708, 18.668], [-12.573, -1.696, 18.754], [-13.521, 2.575, 18.655], [-9.812, -0.784, 18.721], [-13.523, -4.238, 18.667], [-17.183, -0.863, 18.739], [-18.105, 3.349, 18.737], [-14.383, 0.017, 18.706], [-15.381, 4.217, 18.748], [-11.691, 0.844, 18.719], [-19.897, -1.705, 18.767], [-16.192, -5.042, 18.656], [-14.896, -4.551, 20.855], [-18.574, -1.179, 20.855], [-19.494, 3.036, 20.855], [-15.816, -0.336, 20.855], [-16.735, 3.879, 20.855], [-13.057, 0.507, 20.855], [-21.333, -2.022, 20.855], [-17.655, -5.394, 20.855], [-20.414, 0.507, 20.855], [-16.735, -2.865, 20.855], [-17.655, 1.35, 20.855], [-13.977, -2.022, 20.855], [-14.896, 2.193, 20.855], [-11.218, -1.179, 20.855], [-19.494, -3.708, 20.855], [-23.173, -0.336, 20.855], [-21.793, 0.086, 22.952], [-18.115, -3.287, 22.952], [-19.034, 0.928, 22.952], [-15.356, -2.444, 22.952], [-16.276, 1.772, 22.952], [-12.597, -1.601, 22.952], [-13.517, 2.615, 22.952], [-9.838, -0.758, 22.952], [-13.517, -4.13, 22.952], [-17.195, -0.758, 22.952], [-18.115, 3.458, 22.952], [-14.436, 0.085, 22.952], [-15.356, 4.301, 22.952], [-11.678, 0.928, 22.952], [-19.954, -1.601, 22.952], [-16.276, -4.973, 22.952]]}, "structure_relaxed_by_DFT": {"cell_angstrom": [[-7.357, 6.744, 0.0], [-7.357, -6.744, 0.0], [0.0, 0.0, 28.452]], "elements": ["O", "O", "O", "O", "O", "O", "O", "O", "Ca", "Ca", "Ca", "Ca", "Mo", "Mo", "Mo", "Mo", "O", "O", "O", "O", "O", "O", "O", "O", "O", "O", "O", "O", "O", "O", "O", "O", "Ca", "Ca", "Ca", "Ca", "Mo", "Mo", "Mo", "Mo", "O", "O", "O", "O", "O", "O", "O", "O", "O", "O", "O", "O", "O", "O", "O", "O", "Ca", "Ca", "Ca", "Ca", "Mo", "Mo", "Mo", "Mo", "O", "O", "O", "O", "O", "O", "O", "O", "Pd", "Pd", "Pd", "Pd", "Pd", "Pd", "Pd", "Pd", "Cu", "Cu", "Cu", "Cu", "Cu", "Cu", "Cu", "Cu", "Pd", "Pd", "Pd", "Pd", "Pd", "Pd", "Pd", "Pd", "Cu", "Cu", "Cu", "Cu", "Cu", "Cu", "Cu", "Cu", "Pd", "Pd", "Pd", "Pd", "Pd", "Pd", "Pd", "Pd", "Cu", "Cu", "Cu", "Cu", "Cu", "Cu", "Cu", "Cu", "Pd", "Pd", "Pd", "Pd", "Pd", "Pd", "Pd", "Pd", "Cu", "Cu", "Cu", "Cu", "Cu", "Cu", "Cu", "Cu"], "positions_angstrom": [[-9.052, -0.825, 5.5], [-1.695, -0.825, 5.5], [-8.756, -4.53, 6.372], [-8.756, 2.214, 6.372], [-6.949, 4.402, 6.59], [-6.949, -2.342, 6.59], [-5.829, 1.802, 6.787], [-5.829, -4.943, 6.787], [-13.003, -0.516, 7.315], [-5.646, -0.516, 7.315], [-3.587, 2.626, 7.288], [-10.944, 2.626, 7.288], [-9.242, -0.638, 7.173], [-1.885, -0.638, 7.173], [-7.3, -3.962, 7.171], [-7.3, 2.782, 7.171], [-3.403, 0.334, 7.366], [-10.76, 0.334, 7.366], [-9.671, -2.236, 7.869], [-9.671, 4.508, 7.869], [-7.758, 0.045, 7.966], [-0.401, 0.045, 7.966], [-5.136, 4.104, 8.541], [-5.136, -2.64, 8.541], [-7.632, -3.972, 8.938], [-7.632, 2.772, 8.938], [-5.15, 0.11, 9.483], [-12.507, 0.11, 9.483], [-3.348, 2.328, 9.581], [-10.704, 2.328, 9.581], [-9.581, -0.264, 10.025], [-2.224, -0.264, 10.025], [-9.196, -2.646, 10.274], [-9.196, 4.098, 10.274], [-7.357, -6.019, 10.274], [-7.357, 0.726, 10.274], [-5.518, 4.098, 10.274], [-5.518, -2.646, 10.274], [-3.678, 0.726, 10.274], [-11.035, 0.726, 10.274], [-6.97, 5.097, 10.594], [-6.969, -1.65, 10.596], [-5.822, 2.494, 10.963], [-5.826, -4.245, 10.975], [-11.404, -2.027, 11.057], [-4.059, -2.022, 11.071], [-8.856, -4.67, 11.61], [-8.885, 2.063, 11.591], [-4.02, 0.728, 12.016], [-11.394, 0.719, 12.012], [-8.835, -1.986, 12.534], [-8.837, 4.747, 12.524], [-6.868, 0.327, 12.59], [-14.234, 0.313, 12.63], [-5.8, 4.432, 13.066], [-5.822, -2.294, 13.123], [-5.546, 2.146, 13.358], [-5.552, -4.6, 13.368], [-10.945, -1.398, 13.318], [-3.588, -1.391, 13.342], [-9.22, -4.695, 13.358], [-9.237, 2.057, 13.343], [-7.309, -1.292, 13.193], [-7.299, 5.413, 13.183], [-3.34, 3.014, 13.691], [-10.709, 3.03, 13.68], [-2.161, 0.413, 13.916], [-9.562, 0.429, 13.914], [-7.771, -4.127, 14.252], [-7.761, 2.617, 14.186], [-7.562, -1.062, 14.905], [-7.505, 5.516, 14.913], [-14.935, -4.421, 16.408], [-18.632, -1.08, 16.527], [-19.544, 3.158, 16.52], [-15.918, -0.206, 16.558], [-16.856, 3.928, 16.573], [-13.046, 0.707, 16.496], [-21.291, -1.965, 16.626], [-17.695, -5.359, 16.515], [-20.376, 0.691, 16.509], [-16.881, -2.838, 16.546], [-17.8, 1.406, 16.498], [-13.896, -1.791, 16.518], [-14.937, 2.336, 16.32], [-11.304, -1.082, 16.524], [-19.434, -3.587, 16.484], [-23.264, -0.322, 16.466], [-21.815, 0.12, 18.588], [-18.139, -3.272, 18.663], [-19.055, 0.97, 18.657], [-15.37, -2.398, 18.586], [-16.278, 1.802, 18.551], [-12.616, -1.59, 18.65], [-13.56, 2.657, 18.553], [-9.855, -0.698, 18.61], [-13.585, -4.131, 18.576], [-17.214, -0.716, 18.636], [-18.134, 3.483, 18.649], [-14.442, 0.121, 18.608], [-15.401, 4.331, 18.639], [-11.709, 0.967, 18.621], [-19.96, -1.572, 18.664], [-16.254, -4.909, 18.577], [-14.903, -4.556, 20.735], [-18.582, -1.184, 20.735], [-19.501, 3.031, 20.735], [-15.823, -0.341, 20.735], [-16.742, 3.874, 20.735], [-13.064, 0.502, 20.735], [-21.34, -2.027, 20.735], [-17.662, -5.399, 20.735], [-20.421, 0.502, 20.735], [-16.742, -2.87, 20.735], [-17.662, 1.345, 20.735], [-13.984, -2.027, 20.735], [-14.903, 2.188, 20.735], [-11.225, -1.184, 20.735], [-19.501, -3.713, 20.735], [-23.18, -0.341, 20.735], [-21.8, 0.08, 22.832], [-18.122, -3.292, 22.832], [-19.041, 0.924, 22.832], [-15.363, -2.449, 22.832], [-16.282, 1.766, 22.832], [-12.604, -1.606, 22.832], [-13.524, 2.61, 22.832], [-9.845, -0.763, 22.832], [-13.524, -4.135, 22.832], [-17.202, -0.763, 22.832], [-18.122, 3.452, 22.832], [-14.443, 0.08, 22.832], [-15.363, 4.296, 22.832], [-11.685, 0.923, 22.832], [-19.961, -1.606, 22.832], [-16.283, -4.978, 22.832]]}, "run_times": ["search of a film's placings with PET-MAD (136 atoms): 174 s on 16 vCPUs (Intel Xeon).", "r²SCAN+rVV10 relaxation of a slab, 5 runs (64 to 136 atoms): 68 to 1,017 s each on 16 vCPUs (AMD EPYC, Intel Xeon).", "r²SCAN+rVV10 levels of a slab (136 atoms): 257 s on 16 vCPUs (AMD EPYC)."]}